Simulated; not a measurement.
{"formula": "Na2ScNpS4", "space_group": "P2/m", "property": "Mössbauer parameters", "of": {"nucleus": "237Np"}, "method": {"name": "r²SCAN", "program": "dft", "known_error": "In our tests its isomer shifts missed 6 measured ones by 6 mm/s on average, of a range of 92."}, "notes": ["The parameters are for atoms at rest. They are calculated with harder PAW data than usual. Velocities are for the γ ray of 59.54 keV. The coupling is eQVzz, for the ground level's tabulated quadrupole moment Q of +3886 mb (Stone, IAEA, INDC(NDS)-0833, 2021).", "The isomer shift is against NpAl₂, from the density at the nucleus by a straight line that is fitted to the measured shifts of 6 sites. So few sites, of which only one is in a metal, make the known error itself unsure. The one of Np(VI) was missed by 16 mm/s when it was left out of the fit. We haven't compared this nucleus's calculated couplings with measured ones.", "Spin–orbit coupling is left out, which can move the gradients at and beside Np. In our tests it moved some heavy elements' by next to nothing, and Bi's in Bi₂Se₃ by over half.", "The gradients are those of the magnetic state, whose order, uneven filling of the orbitals or slight distortion can give a site a gradient or an asymmetry that the structure's symmetry forbids.", "The remaining notes are on the crystal's structure and ground state.", "A partly filled 5f shell has several states in r²SCAN, and a calculation can end in one that is up to 0.1 eV per atom above the lowest, with another gap and another ranking of the magnetic orders.", "The ground state's moments on neptunium are the spins alone, without the orbital moments that spin–orbit coupling brings. The real moments on neptunium, and their order, may be quite different, or they may vanish.", "r²SCAN puts the filled 5f levels of neptunium too high and the empty ones too low, so the real gap may be much wider than r²SCAN's.", "With spin–orbit coupling a gap in r²SCAN is usually too narrow, so it needn't be nearer the real one than the gap without.", "r²SCAN can choose the wrong magnetic order, or give one to a crystal that really has none."], "caution": "The crystal's structure or ground state is in some doubt; see the notes after the results.", "values": {"sites": {"Np": {"isomer_shift_mm_per_s": 19, "quadrupole_coupling_mm_per_s": null}}}, "structure": {"cell": {"a": 6.813, "b": 3.928, "c": 6.988, "beta": 108.93}, "sites": [["Na", "1a", 0, 0, 0], ["Na", "1e", 0.5, 0.5, 0], ["Sc", "1f", 0, 0.5, 0.5], ["Np", "1g", 0.5, 0, 0.5], ["S", "2m", 0.2254, 0, 0.7212], ["S", "2n", 0.2392, 0.5, 0.2711]], "relaxed_in": "r²SCAN", "starting_structure": "a calculated one from the Alexandria database"}, "ground_state": {"method": "r²SCAN", "program": "dft", "energy_above_hull_meV_per_atom": 25, "magnetic_order": "ferromagnetic", "kind_of_order_is_decided_in_this_method": false}, "notes_on_the_results": {"notes": ["At Np the calculation gives a quadrupole coupling eQVzz of +23.64 mm/s, from Vzz = +12.1 at 62° to its shortest bond (to S) and η = 0.50, with Vzz in 10²¹ V/m².", "No quadrupole coupling is given as a value, since the f shell may be partly filled, and this calculation can't be relied on for which of its orbitals are filled.", "No hyperfine field is given, since at Np it usually comes mostly from the 5f electrons' orbital moment, which needs spin–orbit coupling.", "The remaining notes are on the crystal's structure and ground state.", "The magnetic order is undecided, since the states that were compared may fill their orbitals differently."]}, "run_times": {"this_property": ["r²SCAN single point with electric field gradients (8 atoms, 240 k-points, spin-polarised, 800 eV cutoff): 73 s on 16 vCPUs (Intel Xeon)."]}}